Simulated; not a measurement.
{"formula": "Y2TiNbGe2", "space_group": "P-4m2", "property": "orbital make-up of the electronic states", "method": {"name": "r²SCAN, with Löwdin's projections of the states", "program": "our DFT code", "known_error": "In our tests on 61 crystals, our DFT code and VASP agreed within 0.05 eV on a centre and 1 point on a share nine times in ten, but another choice of orbitals often changes a share by 10 to 60% of itself, and typically moves a centre by 0.1 eV, or by 0.3 for an early metal's d and 0.7 for a metal's p."}, "notes": ["Our DFT code projects the states on free atoms' orbitals, made orthogonal by Löwdin's method, and our own script averages over energy, so counts and shares are approximate.", "A shell's centre is the mean energy of the middle 80% of its filled states, over all its element's atoms, and its marks are the means around their 10% and 90% points. Its count includes its share of the bonds, so a formally empty shell has one too.", "Energies are from the Fermi level, and states are counted down to −17 eV. A shell may have gaps between its marks, so its centre is a mean and needn't be a level. Weight in a distant band can pull a mark far out, and the centre too.", "Densities of states are of both spins, and are converged to about 5%, except beside narrow peaks and in dips. Those at the Fermi level are averaged over about 0.1 eV, so beside a steep edge they take in its tail.", "The rest of the states lies in shells that aren't named, such as most elements' outer s, or in no orbital, as between the atoms. Most metals' empty p shells aren't projected on, so their neighbours' counts and shares take in part of that weight.", "The d shell of Y is wide enough to take in part of the neighbours' states, so its weight in the filled states and at the Fermi level can be too high.", "The remaining notes are on the crystal's structure and ground state.", "r²SCAN can give a metal moments that are too large, or that the real one lacks, and can choose the wrong order."], "values": {"filled_shells": {"Y 4d": {"electrons_per_atom": 2.0, "centre_eV": -1.79, "lower_mark_eV": -6.2, "upper_mark_eV": -0.3}, "Ti 3d": {"electrons_per_atom": 2.8, "centre_eV": -1.2, "lower_mark_eV": -3.5, "upper_mark_eV": -0.3}, "Nb 4d": {"electrons_per_atom": 4.4, "centre_eV": -1.55, "lower_mark_eV": -4.3, "upper_mark_eV": -0.4}, "Ge 4s": {"electrons_per_atom": 1.3, "centre_eV": -8.57, "lower_mark_eV": -9.1, "upper_mark_eV": -6.9}, "Ge 4p": {"electrons_per_atom": 3.2, "centre_eV": -2.38, "lower_mark_eV": -3.8, "upper_mark_eV": -0.8}}, "states_at_the_fermi_level_per_eV_per_atom": 0.49, "mean_states_per_eV_per_atom_in_ranges_from_the_fermi_level": {"−1.5 to 0 eV": 0.88, "−0.3 to 0 eV": 0.68, "0 to 0.3 eV": 0.43, "0 to 1.5 eV": 0.55}, "shares_at_the_fermi_level_percent": {"Y 4d": 33, "Ti 3d": 28, "Nb 4d": 26, "Ge 4p": 7, "the rest": 5}, "states_at_the_fermi_level_per_eV_per_atom_of_its_element": {"Y 4d": 0.49, "Ti 3d": 0.83, "Nb 4d": 0.77, "Ge 4s": 0.004, "Ge 4p": 0.1}}, "structure": {"cell": {"a": 4.023, "c": 7.807}, "sites": [["Y", "2g", 0, 0.5, 0.3474], ["Ti", "1a", 0, 0, 0], ["Nb", "1b", 0.5, 0.5, 0], ["Ge", "2g", 0, 0.5, 0.7574]], "relaxed_in": "r²SCAN", "starting_structure": "a calculated one from the Open Quantum Materials Database"}, "ground_state": {"method": "r²SCAN", "program": "our DFT code", "energy_above_hull_meV_per_atom": 12, "magnetic_order": "antiferromagnetic"}, "notes_on_the_results": {"notes": ["Within 1.5 eV of the Fermi level the density of states, per eV and atom and averaged over about 0.1 eV, is highest (1.54) at −0.85 eV. It stays above half of that from −1.08 to −0.23 eV. Within 1.5 eV of the Fermi level it is lowest (0.33) at −1.40 eV."]}, "run_times": {"this_property": ["Our DFT code, r²SCAN single point with density of states (12 atoms, 243 k-points, 1,280-point k-mesh for the density of states, spin-polarised): 60 s on 16 vCPUs (AMD EPYC)."]}}